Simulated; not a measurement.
{"formula": "Ga4Cr2O9", "space_group": "P-3c1", "property": "magnetic ground state among collinear orders", "method": {"name": "r²SCAN+U (U = 1 eV on Cr)", "program": "dft", "known_error": "On oxides and halides with a U in our tests, it told rightly whether a magnet has a net moment or is an antiferromagnet in 158 of 184, missed measured ordered moments by 0.3 μB on average, and gave an order to 10 of 11 that really have none. Its competing phases and elements may have used any of our builds. Put on one zero, their energies agreed within 0.13 meV per atom in nine of ten, but about one magnetic run in fifty ended in another state."}, "notes": ["The moments are spins alone, and a site's is that within a sphere whose radius is about 0.4 of its atom's shortest bond.", "In our tests on oxides, the gap in r²SCAN with a U missed measured ones by 0.5 eV on average, and was about as often too wide as too narrow."], "caution": "Some of these results are doubtful; see the notes after them.", "structure": {"cell": {"a": 4.99, "c": 13.472}, "sites": [["Ga", "4d", "1/3", "2/3", 0.0229], ["Ga", "4d", "1/3", "2/3", 0.3151], ["Cr", "4c", 0, 0, 0.1506], ["O", "6f", 0.3066, 0, 0.25], ["O", "12g", 0.03, 0.3633, 0.9168]], "relaxed_in": "r²SCAN+U (U = 1 eV on Cr)", "starting_structure": "a calculated one from the Alexandria database"}, "values": {"magnetic_order": "antiferromagnetic", "kind_of_order_is_decided_in_this_method": true, "net_moment_μB_per_formula_unit": 0.0, "site_moments_μB": {"Cr": [2.42, -2.42]}, "list_of_orders": [{"order": "the ground state's order (spins opposed in all of the Cr–Cr pairs at 2.71 Å, all at 4.04 Å and 2/3 at 4.99 Å)", "energy_meV_per_magnetic_atom": -16.6}, {"order": "spins opposed in all of the Cr–Cr pairs at 2.71 Å, none at 4.04 Å and 2/3 at 4.99 Å", "energy_meV_per_magnetic_atom": -15.7}, {"order": "spins opposed in all of the Cr–Cr pairs at 2.71 Å, all at 4.04 Å and none at 4.99 Å", "energy_meV_per_magnetic_atom": -13.7}, {"order": "spins opposed in all of the Cr–Cr pairs at 2.71 Å, none at 4.04 Å and none at 4.99 Å", "energy_meV_per_magnetic_atom": -13.7}, {"order": "parallel spins", "energy_meV_per_magnetic_atom": 0}]}, "ground_state": {"method": "r²SCAN+U", "program": "dft", "energy_above_hull_meV_per_atom": 23}, "notes_on_the_results": {"notes": ["By their coarse meshes of k-points, the list's energies can be several meV off.", "Spins are opposed in all of the Cr–Cr pairs at 2.68 Å.", "This is the lowest state found from ten collinear starts. The list's distances and energies, per Cr, are from rougher runs with fewer k-points, on the structure relaxed from parallel spins. With the two compared states relaxed and with the full k-points, this state lies 19.8 meV per Cr below parallel spins. The list leaves out further states, from −6.8 up."]}}